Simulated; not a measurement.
{"formula": "Rb2PdPu3O12", "space_group": "C2/m", "property": "band gap", "method": {"name": "HSE06, without phonons or spin–orbit coupling", "program": "dft", "known_error": "We have no test on such magnets, and in our tests on four magnetic dioxides of actinides HSE06 missed the measured gap by 0.3 eV on average."}, "notes": ["The least direct gap is taken within one spin.", "HSE06 with spin–orbit coupling isn't set up here for magnets.", "Spin–orbit coupling, which is left out, splits a partly filled f shell, and may change this gap markedly.", "Coordinates of k are in the reciprocal axes of the conventional cell.", "The remaining notes are on the crystal's structure and ground state.", "A partly filled 5f shell has several states in r²SCAN, and a calculation can end in one that is up to 0.1 eV per atom above the lowest, with another gap and another ranking of the magnetic orders. An order of the 5f electrons can distort a crystal far more here than it really does: in our tests it strained a cubic one by 3.5%.", "r²SCAN puts the filled 5f levels of plutonium too high and the empty ones too low, which can close a gap, and then makes its magnetic order unreliable.", "Without a U, r²SCAN can turn an insulating oxide or halide with moments into a metal.", "r²SCAN can give a metal moments that are too large, or that the real one lacks, and can choose the wrong order."], "caution": "Some of these results are doubtful; see the notes after them.", "structure": {"cell": {"a": 12.491, "b": 7.784, "c": 7.467, "beta": 121.49}, "sites": [["Rb", "4i", 0.359, 0, 0.6119], ["Pd", "2a", 0, 0, 0], ["Pu", "2c", 0, 0, 0.5], ["Pu", "4e", 0.25, 0.25, 0], ["O", "4i", 0.0624, 0, 0.3027], ["O", "4i", 0.3225, 0, 0.0766], ["O", "8j", 0.1256, 0.1923, 0.0651], ["O", "8j", 0.1272, 0.1804, 0.6648]], "relaxed_in": "r²SCAN", "starting_structure": "a calculated one from the Alexandria database"}, "values": {"band_gap_eV": 0.46, "gap_type": "indirect", "valence_top_at": "Γ", "conduction_bottom_at": "zone-boundary point k = (1, 0, −0.5)", "least_direct_gap_eV": 0.84, "least_direct_gap_at": "Γ", "band_gap_with_spin_orbit_eV": null}, "ground_state": {"method": "r²SCAN", "program": "dft", "energy_above_hull_meV_per_atom": 100, "band_gap_eV": 0.0, "band_gap_with_spin_orbit_eV": 0.0, "magnetic_order": "ferrimagnetic", "kind_of_order_is_decided_in_this_method": false}, "notes_on_the_results": {"notes": ["Both edges belong to the majority spin.", "HSE06 can hold up moments and open a false gap in a compound of a 4d or 5d metal that is really a metal, as many ruthenates and molybdates are.", "The remaining notes are on the crystal's structure and ground state.", "The crystal's relaxation began in space group R-3m with 18 atoms in the primitive cell, and didn't keep that symmetry.", "The ground state's moments on plutonium are the spins alone, without the orbital moments that spin–orbit coupling brings. The real moments on plutonium, and their order, may be quite different, or they may vanish.", "Against the structure on which the magnetic orders were first compared, the lowest one's relaxation strains the crystal by up to 1.3% and shifts atoms by up to 0.14 Å.", "The magnetic order is in doubt, since the runs that ranked the orders may have filled the orbitals differently."]}, "run_times": {"this_property": ["HSE06 single point with band energies, 3 runs (18 atoms, 48 k-points, spin-polarised): from 11 min (bands at 7 k-points) to 16 min (bands at 5 k-points) on 16 vCPUs, summing to 42 min.", "PBEsol+U single point, 4 runs (18 atoms, 2×2×2 k-mesh, spin-polarised): 29 to 46 s each on 4 vCPUs (Intel Xeon), summing to 2.5 min.", "PBEsol+U search for the lowest filling of the orbitals (18 atoms, 2×2×2 k-mesh, spin-polarised, light settings): 2.2 min on 4 vCPUs (Intel Xeon).", "Together these used 11 vCPU-hours."]}}